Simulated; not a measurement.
{"formula": "Sc6IrCu2", "space_group": "Immm", "property": "orbital make-up of the electronic states", "method": {"name": "r²SCAN, with Löwdin's projections of the states", "program": "our DFT code", "known_error": "In our tests on 61 crystals, our DFT code and VASP agreed within 0.05 eV on a centre and 1 point on a share nine times in ten, but another choice of orbitals often changes a share by 10 to 60% of itself, and typically moves a centre by 0.1 eV, or by 0.3 for an early metal's d and 0.7 for a metal's p."}, "notes": ["Our DFT code projects the states on free atoms' orbitals, made orthogonal by Löwdin's method, and our own script averages over energy, so counts and shares are approximate.", "A shell's centre is the mean energy of the middle 80% of its filled states, over all its element's atoms, and its marks are the means around their 10% and 90% points. Its count includes its share of the bonds, so a formally empty shell has one too.", "Energies are from the Fermi level, and states are counted down to −12 eV, or −17 for Sc 3d. A shell may have gaps between its marks, so its centre is a mean and needn't be a level. Weight in a distant band can pull a mark far out, and the centre too.", "Densities of states are of both spins, and are converged to about 5%, except beside narrow peaks and in dips. Those at the Fermi level are averaged over about 0.1 eV, so beside a steep edge they take in its tail.", "The rest of the states lies in shells that aren't named, such as most elements' outer s, or in no orbital, as between the atoms. Most metals' empty p shells aren't projected on, so their neighbours' counts and shares take in part of that weight.", "The d shell of Sc is wide enough to take in part of the neighbours' states, so its weight in the filled states and at the Fermi level can be too high.", "These states are calculated without spin–orbit coupling, which would split Ir 5d."], "values": {"filled_shells": {"Sc 3d": {"electrons_per_atom": 1.9, "centre_eV": -1.47, "lower_mark_eV": -3.7, "upper_mark_eV": -0.2}, "Ir 5d": {"electrons_per_atom": 8.1, "centre_eV": -2.85, "lower_mark_eV": -3.6, "upper_mark_eV": -2.0}, "Cu 3d": {"electrons_per_atom": 9.7, "centre_eV": -3.55, "lower_mark_eV": -4.1, "upper_mark_eV": -2.8}}, "states_at_the_fermi_level_per_eV_per_atom": 0.78, "mean_states_per_eV_per_atom_in_ranges_from_the_fermi_level": {"−1.5 to 0 eV": 0.73, "−0.3 to 0 eV": 0.84, "0 to 0.3 eV": 0.87, "0 to 1.5 eV": 1.12}, "shares_at_the_fermi_level_percent": {"Sc 3d": 69, "Cu 3d": 2, "Ir 5d": 2, "the rest": 27}, "states_at_the_fermi_level_per_eV_per_atom_of_its_element": {"Sc 3d": 0.81, "Ir 5d": 0.12, "Cu 3d": 0.082}}, "structure": {"cell": {"a": 8.808, "b": 8.756, "c": 9.07}, "sites": [["Sc", "8l", 0, 0.3284, 0.2807], ["Sc", "8m", 0.179, 0, 0.2603], ["Sc", "8n", 0.1907, 0.2549, 0], ["Ir", "2a", 0, 0, 0], ["Ir", "2d", 0.5, 0, 0.5], ["Cu", "4e", 0.3588, 0, 0], ["Cu", "4h", 0, 0.1295, 0.5]], "relaxed_in": "r²SCAN", "starting_structure": "a calculated one from the Alexandria database"}, "ground_state": {"method": "r²SCAN", "program": "our DFT code", "energy_above_hull_meV_per_atom": 47, "magnetic_order": "none"}, "notes_on_the_results": {"notes": ["Within 1.5 eV of the Fermi level the density of states, per eV and atom and averaged over about 0.1 eV, is highest (1.78) at +1.25 eV. Within 1.5 eV of the Fermi level it is lowest (0.31) at −1.25 eV."]}, "run_times": {"this_property": ["Our DFT code, r²SCAN single point with density of states (18 atoms, 6×6×6 k-mesh, 11×11×11 k-mesh for the density of states): 53 s on 16 vCPUs (AMD EPYC)."]}}